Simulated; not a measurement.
{"step": "COOH* → CO* + OH*", "face": "Ir(111)", "about": "Part of a network of reactions for the thermal atomic layer deposition of Ir on itself. The slab was cut from the crystal at rev-vdW-DF2's lattice (a = 3.859 Å), and is 11.1 Å thick, with its lowest 67% of atoms held. In rev-vdW-DF2's tests of this slab with Cl, CO and an adatom, a finer k-mesh than the energies' moved an energy of adsorption by up to 0.02 eV (1.0%), a wider cell (where the site was the same) by 0.05 eV (2.3%), and more held layers by 0.06 eV (2.9%), where the percentages are of those energies' mean size.", "method": "Plane-wave PAW DFT in our DFT code. rev-vdW-DF2 made the structures and vibrations, from starts that learned potentials proposed, and r²SCAN+rVV10, optB88-vdW and RPBE are single points on those structures. optB88-vdW is close kin to rev-vdW-DF2, so their agreement shows little, and RPBE has no dispersion, so it binds large fragments too weakly. A star marks what is adsorbed. Each fragment is alone in its cell on a clean face, where a film that grows is crowded and rough. Energies are electronic, with no zero-point energy unless they say so. The slab is Ir96, with its lowest 64 atoms held, in a cell of 1.03 nm² by 27.5 Å, with a dipole correction. Its k-mesh is 2×2 shifted for structures and 3×3 shifted for energies, which are extrapolated from a Gaussian smearing of 0.2 eV. Each energy had a search for lower electronic states. rev-vdW-DF2's also tested for a magnet, and the other methods have spin only where it found one. Wavenumbers are with the slab held still, so by the reduced mass the stretch of a bond to one of its atoms is too low, by up to about half where that atom is much the lighter. Reactants and products are each at their lowest found, and apart, from runs that aren't among those timed here. Atoms count as bonded within 1.22 times the sum of their covalent radii plus 0.1 Å, and hollows of different stacking aren't told apart.", "search": "The learned potential PET-MAD began 18 scans and 40 guesses with the bonds half made, and refined the lowest, which it also tried at 24 other places. DFT tried 1 of the lowest paths, and a lower one may exist. Moves between sites and conformers are taken to be faster than the step. One calculator jumped between all these structures, which is the likely cause of any warning on its trajectory's energy.", "known_errors": ["Against 15 barriers of small molecules on Ru, Rh, Ir and NiAl, derived from measurements (three are those of functionals that match molecular beams, one of them RPBE), the mean absolute error was 0.41 eV (46% of the mean size) in rev-vdW-DF2, 0.50 (55%) in r²SCAN+rVV10, 0.35 (39%) in optB88-vdW and 0.16 (18%) in RPBE. On average rev-vdW-DF2 put the 7 from the gas 0.56 eV (77%) too low, the 5 splittings on the surface 0.29 eV (31%) too low and the 3 recombinations 0.28 eV (22%) too high. In rev-vdW-DF2, 29 differences between them of over 0.2 eV (0.87 on average) were 58% off, and 86% had the right sign. So rev-vdW-DF2 missed our pass mark (0.2 eV and 25%, with differences under 50% off and 85% right in sign). RPBE met it. Trends between faces are barely tested. No measured case had a halogen, a precursor or a large ligand, or was on Mo or a silicide.", "A random 162 steps were searched again on PET-MAD alone, about three times as hard and from another seed. In rev-vdW-DF2 its top was over 0.1 eV lower (about 14% of a typical barrier) in 24, and that much higher in 11. Only 10 of the lower ones were converged saddles that lead to the products, and those were at most 0.5 eV lower.", "As a test of the program alone, VASP made r²SCAN+rVV10 single points on the same structures for 1099 steps of smaller fragments without spin. Its barriers differed from our DFT code's by a mean 0.004 eV (0.6% of their mean size), and by at most 0.03."], "outcome": "The top is a saddle that was converged on DFT's forces, with a negative curvature along its mode. DFT relaxations from its two sides gave the structures before and after it. Those could stop at 0.05 eV/Å, so either may be a shelf and no true minimum.", "top_above_the_reactants_eV": {"rev-vdW-DF2": 0.46, "r²SCAN+rVV10": 0.5, "optB88-vdW": 0.42, "RPBE": 0.43, "range": "0.08 eV, 18% of their mean size (0.08 eV without RPBE)"}, "reaction_energy_eV": {"rev-vdW-DF2": -0.25, "r²SCAN+rVV10": -0.3, "optB88-vdW": -0.3, "RPBE": -0.31, "range": "0.06 eV, 21% of their mean size (0.05 eV without RPBE)", "signs": "agree"}, "rates": {"about": "By transition-state theory, at kT/h over the highest in free energy of the top and the two sides, with no tunnelling, diffusion or count of equivalent paths. Where two fragments meet, a constant is per site, and is to be multiplied by both coverages. The adsorbate's atoms vibrate harmonically on a rigid slab, with imaginary modes and those under 50 cm⁻¹ raised to that, which understates the entropy of what is loosely bound.", "°C": [200, 300, 400], "forward": {"rev-vdW-DF2_zero_point_change_to_the_top_eV": -0.07, "rev-vdW-DF2_prefactor_over_the_top_at_300_°C_per_s": "1.5e+13", "log10_rate_constant_per_s": {"rev-vdW-DF2": [9.0, 9.8, 10.4], "r²SCAN+rVV10": [8.5, 9.4, 10.0], "optB88-vdW": [9.4, 10.2, 10.7], "RPBE": [9.3, 10.0, 10.5], "range": [0.9, 0.8, 0.7], "range_without_RPBE": [0.9, 0.8, 0.7]}}, "backward": {"rev-vdW-DF2_zero_point_change_to_the_top_eV": -0.01, "rev-vdW-DF2_prefactor_over_the_top_at_300_°C_per_s": "3.0e+12", "log10_rate_constant_per_s": {"rev-vdW-DF2": [5.0, 6.3, 7.3], "r²SCAN+rVV10": [4.0, 5.5, 6.6], "optB88-vdW": [4.9, 6.3, 7.2], "RPBE": [4.7, 6.1, 7.0], "range": [1.0, 0.8, 0.7], "range_without_RPBE": [1.0, 0.8, 0.7]}}}, "in_rev-vdW-DF2": {"apart": {"COOH*": "O to 1 Ir; C to 1 Ir", "CO*": "C to 1 Ir", "OH*": "O to 2 Ir"}, "along_the_path": {"before": {"eV_against_the_top_on_the_structures_mesh": -0.02, "parting_C2–O3_Å": 1.49, "bonded": "C to 1 Ir; O to 1 Ir"}, "top": {"eV_against_the_top_on_the_structures_mesh": 0.0, "parting_C2–O3_Å": 1.67, "bonded": "C to 1 Ir; O to 1 Ir"}, "after": {"eV_against_the_top_on_the_structures_mesh": -0.61, "parting_C2–O3_Å": 2.96, "bonded": "C to 1 Ir; O to 1 Ir"}}, "at_the_top": {"bonds_to_the_slab_Å": {"C2–Ir(s)": [1.98], "O3–Ir(s)": [2.13]}, "own_bonds_Å": {"O1–C2": 1.18, "C2–O3": 1.67, "O3–H4": 0.98}, "bader_charge_e": -0.33, "bader_charges_e": {"O1": -1.11, "C2": 1.13, "O3": -0.92, "H4": 0.57}, "work_function_eV": {"clean": 5.75, "with_it": 5.74}, "d_band_centre_of_the_bonded_atoms_when_clean_eV": -2.13, "largest_move_of_a_slab_atom_Å": 0.14, "wavenumbers_cm-1": "233i 62 135 162 317 376 455 556 655 967 1834 3556", "structure_Å": "O1 0.00 0.00 3.12; C2 0.38 -0.31 2.06; O3 1.39 -1.64 2.10; H4 0.98 -2.31 2.68; Ir(s) 0.22 0.16 0.14; Ir(s) 1.59 -2.22 0.05"}}, "run_times": ["a search for a fragment's poses with the learned potential PET-MAD (100 atoms): 265 s on 16 vCPUs (AMD EPYC).", "a search for a step's saddles with the learned potential PET-MAD (100 atoms): 788 s on 16 vCPUs (AMD EPYC).", "rev-vdW-DF2 search for a saddle and its ends in our DFT code, with the learned potential PET-MAD choosing the steps (100 atoms): 382 s on 16 vCPUs (AMD EPYC).", "rev-vdW-DF2 relaxation of a slab in our DFT code (96 atoms): 58 s on 16 vCPUs (AMD EPYC).", "rev-vdW-DF2 single point on a slab in our DFT code, with a search for lower electronic states, 3 runs (96 to 100 atoms): 30 to 457 s each on 16 vCPUs (AMD EPYC).", "r²SCAN+rVV10 single point on a slab in our DFT code, with a search for lower electronic states, 2 runs (96 to 100 atoms): 206 to 219 s each on 16 vCPUs (AMD EPYC).", "optB88-vdW single point on a slab in our DFT code, with a search for lower electronic states, 2 runs (96 to 100 atoms): 52 to 81 s each on 16 vCPUs (AMD EPYC).", "RPBE single point on a slab in our DFT code, with a search for lower electronic states, 2 runs (96 to 100 atoms): 39 to 54 s each on 16 vCPUs (AMD EPYC).", "rev-vdW-DF2 force constants of an adsorbate by finite differences in our DFT code (100 atoms): 589 s on 16 vCPUs (AMD EPYC)."]}